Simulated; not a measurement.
{"formula": "LaS2", "space_group": "Pnma", "property": "effective masses", "method": {"name": "r²SCAN without spin–orbit coupling or phonons, as the bare bands' conductivity masses, averaged over each edge's carriers at 300 K", "program": "The DFT code and BoltzTraP2 26.3.1", "known_error": "In our tests against HSE06 with spin–orbit coupling, r²SCAN's mean masses were 8% off for the electrons of 12 semiconductors and 13% off for the holes of nine, which were mostly too light."}, "notes": ["A carrier's mass is the harmonic mean over directions.", "The distance to the next band is the least at one k-point, among the states within 0.1 eV of the edge.", "Coordinates of k are in the reciprocal axes of the conventional cell."], "structure": {"cell": {"a": 8.183, "b": 16.423, "c": 4.165}, "sites": [["La", "8d", 0.13, 0.1117, 0.216], ["S", "4c", 0.0995, 0.25, 0.6592], ["S", "4c", 0.3939, 0.25, 0.143], ["S", "8d", 0.1255, 0.5672, 0.2378]], "relaxed_in": "r²SCAN", "starting_structure": "a measured one from the Crystallography Open Database"}, "values": {"electron_mass_mₑ": 0.45, "electron_masses_by_direction_mₑ": {"along a": 0.37, "along c": 0.41, "along b": 0.63}, "electron_density_of_states_mass_mₑ": 0.45, "effective_density_of_conduction_states_at_300_K_per_cm3": 7.6e+18, "conduction_bottom_at": "Γ", "distance_to_the_next_conduction_band_eV": 0.31, "hole_mass_mₑ": 0.79, "hole_masses_by_direction_mₑ": {"along a": 0.42, "along c": 0.77, "along b": 11}, "hole_density_of_states_mass_mₑ": 2.6, "effective_density_of_valence_states_at_300_K_per_cm3": 1.1e+20, "valence_top_at": "near k = (0.4, 0, 0.47)", "distance_to_the_next_valence_band_eV": 0.0}, "ground_state": {"method": "r²SCAN", "program": "dft", "energy_above_hull_meV_per_atom": 0, "magnetic_order": "none"}, "notes_on_the_results": {"notes": ["The remaining notes are on the crystal's structure and ground state.", "At its size, the gap in r²SCAN is typically 20 to 40% too narrow, by our tests, and can be under half the real one."]}, "run_times": {"this_property": ["r²SCAN single point with band energies, 6 runs (24 atoms, 40 k-points): from 17 s (bands at 28 k-points) to 96 s (bands at 320 k-points) on 16 vCPUs (AMD EPYC), summing to 6.4 min.", "r²SCAN single point with band energies (24 atoms, 40 k-points, bands at 1 k-point): 27 s on 4 vCPUs (AMD EPYC).", "BoltzTraP2, band interpolation and Boltzmann transport (24 atoms, 6 bands, 629 irreducible k-points): 12 s on 4 vCPUs (Intel Xeon).", "Together these used 1.7 vCPU-hours."]}}